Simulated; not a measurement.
{"formula": "Cu2AlBS4", "space_group": "I-4", "property": "self-trapping of a carrier as a small polaron", "of": {"carrier": "hole"}, "method": {"name": "r²SCAN supercell at one k-point, searched from several distortions in PBEsol, with the carrier's self-interaction avoided by taking its energy from an orbital of the distorted, neutral cell and its forces from a run with a twentieth of it", "program": "VASP 6.6.1, with our DFT code for the permittivities", "known_error": "In 34 cases in oxides and halides, of which only three were free holes, it agreed with measurement on whether a carrier traps itself."}, "notes": ["A starting distortion around a single atom was calculated for Cu and S, and for no other element.", "Only a few of the crystal's bonds and sites were distorted, so a trap elsewhere isn't ruled out.", "The remaining notes are on the crystal's structure and ground state.", "r²SCAN puts Cu's and Ag's filled d levels too high, so such a compound's gap is typically 0.6 to 1.1 eV too narrow, and can close."], "structure": {"cell": {"a": 5.122, "c": 9.85}, "sites": [["Cu", "2a", 0, 0, 0], ["Cu", "2c", 0, 0.5, 0.25], ["Al", "2b", 0, 0, 0.5], ["B", "2d", 0, 0.5, 0.75], ["S", "8g", 0.2192, 0.2794, 0.6362]], "relaxed_in": "r²SCAN", "starting_structure": "a calculated one, made by putting other elements into a structure from the Materials Project or the Crystallography Open Database and relaxing it with the learned potential PET-OMat"}, "values": {"trapping_energy_eV": 0.0}, "ground_state": {"method": "r²SCAN", "program": "our DFT code", "energy_above_hull_meV_per_atom": 12, "magnetic_order": "none"}, "notes_on_the_results": {"notes": ["The supercell has 48 atoms, and its images lie 9.5 Å apart. In that cell, at one mean-value k-point, away from Γ, VASP relaxed seven starting distortions with PBEsol, in which none bound the hole, and then the likeliest of them with r²SCAN. In r²SCAN, at that k-point, the undistorted cell's highest filled orbital is 71% on Cu and 29% on S, counting only what lies within spheres about the atoms.", "No self-trapped hole was found. From the likeliest starting structure it spread too far to count as localised in both functionals, even when the forces that it exerts on the atoms were artificially increased. So the trapping energy is given as 0. A large polaron, wider than the cell, isn't ruled out."]}, "run_times": {"this_property": ["Our DFT code, r²SCAN single point (8 atoms, 75 k-points): 6 s on 4 vCPUs (AMD EPYC).", "Our DFT code, r²SCAN DFPT Γ-point phonons, permittivity and Born charges with their ground state (8 atoms, 128 k-points, further k-points of its own for the field's response): 17 s on 16 vCPUs (AMD EPYC)."]}}